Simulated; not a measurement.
{"formula": "C6H4CuN6O4", "space_group": "C2/m", "property": "dielectric response", "method": {"name": "r²SCAN+rVV10 finite displacements for the vibrations and the Born charges, by forces and Berry phases, and HSE06 perturbation theory for the electronic permittivity, at 0 K, in its magnetic order", "program": "dft", "known_error": "In our tests of this method on magnetic insulators in which HSE06 gave a value, most of them with a U, the electronic permittivity was typically 5% from the measured one (12 crystals, whose mean errors reached 10%), and the static one typically 7% (15, many measured at room temperature, whose mean errors reached 21%), but no tested crystal was molecular or hydrogen-bonded or was made of layers or chains."}, "notes": ["Perturbation theory here doesn't take r²SCAN with spin, so the electronic permittivity is HSE06's, on the same structure.", "Harmonic stretches of bonds to H lie several per cent above the real ones.", "The indices and the reflectance, at normal incidence, hold well below the gap and above the vibrations, and the polarisability is by Clausius and Mossotti's relation. A single permittivity is a mean over directions, and the single index and the reflectance follow from the mean electronic permittivity. The principal indices are listed lowest first, and the birefringence is their spread.", "Tensors have x along a and y in the plane of a and b, and a Born tensor is that of the atom at its site's listed position, with a row for each direction of the field. An element's sites are numbered in the structure's order.", "The listed frequencies are harmonic, at Γ and transverse, with each degenerate set given once, and a negative one is imaginary. Stability away from Γ wasn't calculated.", "The remaining notes are on the crystal's structure and ground state.", "Without a U, the gap in r²SCAN+rVV10 of a compound with moments on an open d shell can be several times too narrow.", "r²SCAN+rVV10 can choose the wrong magnetic order, or give one to a crystal that really has none."], "caution": "Some of these results are doubtful; see the notes after them.", "structure": {"cell": {"a": 18.744, "b": 7.639, "c": 7.187, "beta": 107.51}, "sites": [["Cu", "4e", 0.25, 0.25, 0], ["C", "4i", 0.0476, 0, 0.7783], ["C", "4i", 0.3169, 0, 0.5309], ["C", "8j", 0.0943, 0.1457, 0.822], ["C", "8j", 0.1939, 0.354, 0.5917], ["O", "8j", 0.0632, 0.1424, 0.3385], ["O", "8j", 0.1667, 0.3575, 0.1825], ["N", "4i", 0.031, 0, 0.3035], ["N", "4i", 0.3293, 0, 0.7328], ["N", "8j", 0.1645, 0.0895, 0.8876], ["N", "8j", 0.2113, 0.4104, 0.7742], ["H", "8j", 0.0805, 0.2828, 0.8092], ["H", "8j", 0.1879, 0.2173, 0.5536]], "relaxed_in": "r²SCAN+rVV10", "starting_structure": "a measured one from the Crystallography Open Database"}, "values": {"static_permittivity": null, "electronic_permittivity": 2.83, "ionic_permittivity": null, "refractive_index": 1.68, "principal_refractive_indices": [1.58, 1.726, 1.735], "birefringence": 0.155, "reflectance_below_the_gap": 0.065, "electronic_polarisability_Å3_per_formula_unit": 22.2, "static_permittivity_tensor": null, "electronic_permittivity_tensor": [[2.56, 0, 0.17], [0, 2.98, 0], [0.17, 0, 2.95]], "born_charges_e": [{"site": "Cu", "mean": 1.82, "tensor": [[1.62, 0.51, 0.06], [0.15, 1.9, -0.17], [-0.24, -0.14, 1.95]]}, {"site": "C1", "mean": -0.64, "tensor": [[-1.33, 0, -0.51], [0, -0.31, 0], [-0.61, 0, -0.28]]}, {"site": "C2", "mean": -0.72, "tensor": [[0, 0, 0.25], [0, -0.24, 0], [0.15, 0, -1.93]]}, {"site": "C3", "mean": 0.29, "tensor": [[0.75, 0.39, 0.26], [0.35, -0.06, 0.12], [0.33, 0.18, 0.18]]}, {"site": "C4", "mean": 0.34, "tensor": [[0.04, 0.17, -0.14], [0.1, -0.05, -0.4], [-0.1, -0.41, 1.03]]}, {"site": "O1", "mean": -0.97, "tensor": [[-1.15, -0.6, -0.42], [-0.48, -1.19, -0.21], [-0.43, -0.31, -0.56]]}, {"site": "O2", "mean": -1.16, "tensor": [[-0.47, 0.06, 0.13], [0.24, -1.68, -0.71], [0.31, -0.72, -1.33]]}, {"site": "N1", "mean": 1.86, "tensor": [[2.76, 0, 1.07], [0, 1.93, 0], [1.21, 0, 0.88]]}, {"site": "N2", "mean": 2.19, "tensor": [[0.24, 0, -0.45], [0, 2.94, 0], [-0.33, 0, 3.38]]}, {"site": "N3", "mean": -0.53, "tensor": [[-1.02, 0.21, -0.28], [-0.06, -0.14, 0.02], [-0.28, 0.06, -0.44]]}, {"site": "N4", "mean": -0.58, "tensor": [[-0.26, 0.16, 0.21], [-0.05, -0.19, 0.12], [0.11, -0.36, -1.28]]}, {"site": "H1", "mean": 0.16, "tensor": [[0.16, 0.04, -0.02], [0.08, 0.09, 0.04], [-0.04, 0.02, 0.23]]}, {"site": "H2", "mean": 0.19, "tensor": [[0.3, 0.05, 0.04], [0.03, 0.11, 0.01], [0.01, 0.03, 0.16]]}], "infrared_active_frequencies_cm-1": [-12, 62, 73, 87, 109, 118, 141, 159, 160, 174, 185, 186, 220, 249, 256, 263, 272, 301, 311, 330, 348, 492, 498, 570, 572, 611, 622, 661, 676, 766, 768, 822, 830, 849, 862, 880, 893, 999, 1002, 1023, 1025, 1032, 1051, 1188, 1194, 1196, 1203, 1301, 1320, 1425, 1429, 1432, 1438, 1450, 1457, 1488, 1518, 1529, 1533, 3270, 3273, 3274, 3276], "permittivity_that_each_adds": null, "other_optical_frequencies_cm-1": [50, 62, 71, 98, 102, 122, 126, 137, 155, 164, 166, 202, 217, 232, 257, 282, 287, 333, 475, 495, 568, 570, 611, 632, 662, 678, 769, 770, 822, 827, 847, 863, 882, 895, 987, 1008, 1019, 1025, 1032, 1048, 1183, 1191, 1197, 1198, 1297, 1307, 1424, 1425, 1431, 1434, 1446, 1454, 1490, 1520, 1524, 1529, 3273, 3273, 3275, 3276], "highest_polar_longitudinal_frequency_cm-1": 3276}, "ground_state": {"method": "r²SCAN+rVV10", "program": "dft", "energy_above_hull_meV_per_atom": 557, "magnetic_order": "antiferromagnetic"}, "notes_on_the_results": {"notes": ["Light that passes straight through the layers has indices of 1.672 and 1.726, which differ by 0.054.", "The static permittivity is too unsure to count as a result. A polar vibration, at 12i cm⁻¹, is too near zero to tell whether the crystal would distort, since for such a vibration a real frequency under 37 cm⁻¹ can't be told from an imaginary one. From the electrons and the real vibrations alone, the static permittivity would be 3.63 along b, and from 3.20 to 3.89 in the plane of a and c, with a mean of 3.57.", "The lowest optical vibration's kinetic energy is 53% O, 19% N, 13% Cu and 13% C, and the highest one's 91% H.", "By site, the lowest vibration's kinetic energy is 44% O1, 13% Cu and 11% N1.", "The structure's symmetry forbids piezoelectricity.", "For comparison, the crystal was relaxed again and calculated wholly in PBEsol, with a U of 7 eV on Cu, without dispersion forces. Its volume there is 7.1% larger. Its gap on the k-mesh is then 1.97 eV. That gives a mean electronic permittivity of 2.96 and a static one of 3.91, with the lowest vibration at 25 cm⁻¹. That relaxation, and any run in PBEsol with phonons or Berry phases, count in this record's times, but not in its values."]}, "run_times": {"this_property": ["r²SCAN+rVV10 finite-difference Γ-point phonons with their ground state (42 atoms, 32 k-points, spin-polarised): 54 min on 16 vCPUs (Intel Xeon).", "r²SCAN+rVV10 single point with Berry-phase polarisation, 68 runs (42 atoms, 4×4×4 k-mesh, spin-polarised): 46 s to 3.0 min each on 16 vCPUs, summing to 82 min.", "HSE06 single point (42 atoms, 9 k-points, spin-polarised): 37 s on 16 vCPUs (Intel Xeon).", "HSE06 DFPT permittivity and Born charges with their ground state (42 atoms, 9 k-points, further k-points of its own for the field's response, spin-polarised): 18 min on 32 vCPUs (Intel Xeon).", "PBEsol+U single point, 2 runs (42 atoms, 24 k-points, spin-polarised): 15 to 24 s each on 16 vCPUs (Intel Xeon).", "PBEsol+U search for the lowest filling of the orbitals (42 atoms, 6 k-points, spin-polarised, light settings): 2.2 min on 4 vCPUs (Intel Xeon).", "PBEsol+U relaxation, 3 runs (42 atoms, spin-polarised): from 14 s (24 k-points, 2 steps) to 54 s (24 k-points, 10 steps) on 16 vCPUs (Intel Xeon), summing to 1.9 min.", "PBEsol+U single point with band energies, 2 runs (42 atoms, 75 k-points, spin-polarised): 71 s (bands at 90 k-points) and 92 s (bands at 104 k-points) on 16 vCPUs (Intel Xeon).", "PBEsol+U DFPT Γ-point phonons, permittivity and Born charges with their ground state (42 atoms, 32 k-points, further k-points of its own for the field's response, spin-polarised): 11 min on 16 vCPUs (Intel Xeon).", "Together these used 51 vCPU-hours."]}}